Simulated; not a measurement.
{"formula": "SrY3(BO3)4", "space_group": "R32", "property": "electric field gradients and quadrupole couplings", "method": {"name": "r²SCAN", "program": "dft", "known_error": "In our tests on 74 crystals, none a known magnet or with a U, 83 quadrupole couplings lay typically 10% from the measured ones, but small ones can be far off, and in four salts with nearly degenerate d orbitals Fe's Mössbauer splittings were mostly 1.6 to 3 times too large."}, "notes": ["The gradients are for atoms at rest. Vzz is the tensor's principal value of largest size. A coupling is the size of eQVzz/h, for the isotope's tabulated quadrupole moment Q (Stone, IAEA, INDC(NDS)-0833, 2021). A site's number counts its element's sites in the structure's order.", "The gradients are those of the magnetic state, whose order, uneven filling of the orbitals or slight distortion can give a site a gradient or an asymmetry that the structure's symmetry forbids. Where it makes a site's atoms differ, the largest is given. An NQR line leaves out the hyperfine field of that order, which would split it.", "The remaining notes are on the crystal's structure and ground state.", "Without a U, r²SCAN can turn an insulating oxide or halide with moments into a metal.", "r²SCAN can give a metal moments that are too large, or that the real one lacks, and can choose the wrong order."], "caution": "Some of these results are doubtful; see the notes after them.", "values": {"sites": {"Sr": {"Vzz_1e21_V_per_m2": -3.15, "asymmetry": 0.0, "isotope": "87Sr", "quadrupole_coupling_size_MHz": 23.3, "highest_NQR_line_MHz": 3.88}, "Y": {"Vzz_1e21_V_per_m2": -5.06, "asymmetry": 0.1}, "B1": {"Vzz_1e21_V_per_m2": 2.77, "asymmetry": 0.0, "Vzz_axis": "along c", "isotope": "11B", "quadrupole_coupling_size_MHz": 2.72, "highest_NQR_line_MHz": 1.36}, "B2": {"Vzz_1e21_V_per_m2": 2.72, "asymmetry": 0.1, "Vzz_axis": "at 89° to its shortest bond (to O)", "isotope": "11B", "quadrupole_coupling_size_MHz": 2.67, "highest_NQR_line_MHz": 1.34}, "O1": {"Vzz_1e21_V_per_m2": 3.98, "asymmetry": 0.54, "isotope": "17O", "quadrupole_coupling_size_MHz": 2.47, "highest_NQR_line_MHz": 0.704}, "O2": {"Vzz_1e21_V_per_m2": 4.84, "asymmetry": 0.94, "isotope": "17O", "quadrupole_coupling_size_MHz": 3.0, "highest_NQR_line_MHz": 0.8}, "O3": {"Vzz_1e21_V_per_m2": 3.72, "asymmetry": 0.27, "isotope": "17O", "quadrupole_coupling_size_MHz": 2.3, "highest_NQR_line_MHz": 0.681}}}, "structure": {"cell": {"a": 10.194, "c": 8.619}, "sites": [["Sr", "3a", 0, 0, 0], ["Y", "9d", 0.5399, 0, 0], ["B", "3b", 0, 0, 0.5], ["B", "9e", 0.4583, 0, 0.5], ["O", "9e", 0.5935, 0, 0.5], ["O", "9e", 0.8651, 0, 0.5], ["O", "18f", 0.007, 0.2053, 0.1809]], "relaxed_in": "r²SCAN", "starting_structure": "a calculated one from the Alexandria database"}, "ground_state": {"method": "r²SCAN", "program": "dft", "energy_above_hull_meV_per_atom": 81, "magnetic_order": "ferromagnetic", "kind_of_order_is_decided_in_this_method": false}, "notes_on_the_results": {"notes": ["By Löwdin's projections, B1's p orbital along the axis of Vzz holds 0.51 electrons, and the two across it 0.64 each on average; B2's p orbital along the axis of Vzz holds 0.52 electrons, and the two across it 0.64 each on average. These counts move charge from anions to cations, so they compare only between sites with like neighbours, and to about 0.03 electron. In our tests an imbalance of under 0.2 electron followed the gradient poorly.", "At Sr, Y, O1, O2 and O3, a coarser mesh of k-points may change the gradient by up to a quarter, or by 0.04 × 10²¹ V/m² where it is small.", "Where the asymmetry is near 1, Vzz's sign and axis say little.", "The remaining notes are on the crystal's structure and ground state.", "The magnetic order is undecided, since no order with opposed spins was tried.", "The ground state's Fermi level lies about 0.2 eV below a gap of about 5.3 eV, with 1 hole between them for every 20 atoms. A functional without exact exchange, or a high symmetry, can spread out a carrier that the real crystal traps."]}, "run_times": {"this_property": ["r²SCAN single point with electric field gradients, 2 runs (20 atoms, spin-polarised): 51 s (350 k-points) and 68 s (800 k-points) on 16 vCPUs (AMD EPYC).", "r²SCAN single point (20 atoms, 350 k-points, spin-polarised): 55 s on 16 vCPUs (AMD EPYC).", "Together these used 46 vCPU-minutes."]}}